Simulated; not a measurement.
{"formula": "La4Si2O7Se3", "space_group": "I4_1/amd", "property": "point defect", "of": {"defect": "La vacancy", "site": ["La", "16h", 0, 0.0094, 0.3343]}, "method": {"name": "DD-RSH-CAM supercell at one k-point, with the atoms held where r²SCAN left them after a search in PBEsol, and corrected for its size", "program": "VASP 6.6.1, with our DFT code for the band gap and the permittivities, and pydefect 0.10.1 for the correction"}, "notes": ["At a charge of −1 or above, the vacancy's holes can bond the anions around it in many ways. So further starting structures brought those anions together, or moved one towards the empty site. The most promising new structures, if any, were also relaxed in r²SCAN, and count where it finds them clearly lower. A still lower one isn't ruled out. Much of the conduction-band bottom lies on La, whose 4f levels r²SCAN misplaces, so the defect's levels are less sure than usual.", "Only the nearest neighbours are listed, so longer bonds may be left out.", "In our tests on nine oxides of Zn, Cd or main-group metals, DD-RSH-CAM's gap was always wider than the measured one, by 0.7 eV on average. So this gap may be too wide, and levels may lie nearer one edge or both than is given.", "The remaining notes are on the crystal's structure and ground state.", "The gap in r²SCAN is typically 20 to 30% too narrow, by our tests."], "caution": "Some of these results are doubtful; see the notes after them.", "values": {"host_band_gap_eV": 3.89, "stable_charges": null, "transition_levels": [{"charges": "+1/-1", "above_valence_band_eV": null, "below_conduction_band_eV": null}, {"charges": "-1/-3", "above_valence_band_eV": 1.09, "below_conduction_band_eV": 2.8}]}, "structure": {"origin_choice": 2, "cell": {"a": 12.307, "c": 14.75}, "sites": [["La", "16g", 0.1719, 0.4219, 0.875], ["La", "16h", 0, 0.0094, 0.3343], ["Si", "16h", 0, 0.1266, 0.0944], ["O", "8e", 0, 0.25, 0.1376], ["O", "16h", 0, 0.0274, 0.1698], ["O", "32i", 0.1155, 0.1098, 0.0421], ["Se", "4a", 0, 0.75, 0.125], ["Se", "4b", 0, 0.25, 0.375], ["Se", "16f", 0.3529, 0, 0]], "relaxed_in": "r²SCAN", "starting_structure": "a calculated one from the Materials Project"}, "ground_state": {"method": "r²SCAN", "program": "our DFT code", "energy_above_hull_meV_per_atom": 0, "magnetic_order": "none"}, "notes_on_the_results": {"notes": ["Charges from +1 to −3 were calculated, in a supercell of 64 atoms whose images lie 11.4 Å apart. There, at one mean-value k-point, away from Γ, VASP relaxed 32 defect structures with PBEsol, and then, with r²SCAN, the best at each charge that the defect held. A relaxation stops, often at its first step in the second functional, once it is predicted to gain under 4 meV more in the first or 8 meV in the second, and that gain is counted. One that runs out of steps may have up to 50 meV left. The size correction (after Kumagai and Oba) uses a static permittivity of 17.6 to 18.1 by axis. Of two sites it is on the one that is lowest at a charge of −3, by 0.70 eV in PBEsol. Its other charges were started only there, and on another site its levels may differ.", "VASP then ran DD-RSH-CAM on five of the defect's structures and on the perfect cell, with the atoms held. Those are the states that were stable in r²SCAN or might become so, and the hybrid hasn't tested any other charge. The valence-band top is the perfect cell's highest level, moved by r²SCAN's step from its k-point to the true top, and the gap of 3.9 eV is DD-RSH-CAM's by our DFT code. DD-RSH-CAM's share of exact exchange falls from 100% at short range to 19% at long range, which is the inverse of the crystal's electronic permittivity, and is half way between at 0.4 Å.", "As the Fermi level rises through the gap, the defect's charge seems to go from +1 to −1, then −3. (+1/−1) isn't settled: at a charge of 0, its hole might trap itself in so polar a crystal, and no distortion that would trap it was calculated. Whatever that state's energy, the charges +1 and −1 cross 1.04 eV above the valence-band top and 2.85 eV below the conduction-band bottom, so the acceptor level is at least that deep. The charge of +1 may not be stable at all, since the state at a charge of 0 may lie lower. (−1/−3) lies 1.09 eV above the valence-band top and 2.80 eV below the conduction-band bottom. It takes more than one electron at once, but there the charge −2 lies 0.00 eV higher, so near that a negative U isn't shown.", "Counting from the valence-band top, the study from r²SCAN's energies, in HSE06's gap of 3.3 eV, has (+1/−2) unsettled at 0.54 eV; (−2/−3) at 1.05 eV. That puts (−2/−3) 2.28 eV below HSE06's conduction-band bottom. That study's energy at a charge of −2 isn't plain r²SCAN's, whose self-interaction tends to spread a carrier. The trapped hole's energy is taken from its orbital, as calculated in the same structure without that carrier.", "At a charge of −3, its 3 nearest O (at first 2.44 to 2.55 Å away) move about 0.35 Å outwards. At a charge of −1, its 3 nearest O (at first 2.44 to 2.55 Å away) move by 0.2 to 0.4 Å outwards, and two Se have formed a bond of 2.41 Å. At a charge of +1, one Se atom nearby moves 2.5 Å, into the empty site, and then has 2 Se at 2.37 Å.", "With self-interaction taken out, the study in r²SCAN traps a hole 1.05 eV from the valence-band top, at a charge of −2. Methods can differ by half an eV or more on such a carrier, even on one structure."], "on_the_method": {"known_error": "This sort of defect wasn't checked systematically, but donors' levels deeper than 0.1 eV were 0.4 eV from measured ones on average, and anion vacancies' 0.2 eV."}}, "run_times": {"this_property": ["Our DFT code, r²SCAN DFPT permittivity and Born charges with their ground state (64 atoms, 16 k-points, further k-points of its own for the field's response): 5 s on one H100 GPU.", "Our DFT code, RPA@r²SCAN dielectric matrix at one q-point with its ground state (64 atoms, 1 k-point, 4,660 empty bands, 100 eV screening cutoff): 18 min on 16 vCPUs (AMD EPYC).", "Our DFT code, DD-RSH-CAM single point (64 atoms, 2×2×2 k-mesh): 7.4 min on 32 vCPUs (AMD EPYC).", "Our DFT code, DD-RSH-CAM's screened stand-in single point with band energies (64 atoms, 2×2×2 k-mesh, bands at 1 k-point): 8.8 min on 32 vCPUs (AMD EPYC).", "Our DFT code, r²SCAN single point (64 atoms, 2×2×2 k-mesh): 23 s on 4 vCPUs (AMD EPYC).", "Our DFT code, HSE06 single point with band energies (64 atoms, 2×2×2 k-mesh, bands at 1 k-point): 14 min on 32 vCPUs (AMD EPYC).", "Our DFT code, r²SCAN single point with band energies (64 atoms, 16 k-points, bands at 4 k-points): 23 s on 16 vCPUs (AMD EPYC).", "Our DFT code, r²SCAN DFPT Γ-point phonons, permittivity and Born charges with their ground state (64 atoms, 16 k-points, further k-points of its own for the field's response): 5.2 min on 16 vCPUs (AMD EPYC).", "pydefect, finite-size charge corrections, 48 runs: 1 to 5 s each on 4 vCPUs, summing to 1.9 min.", "Its runs, timed or not, include those on the perfect crystal, and the semilocal search for the defect's structures."]}}